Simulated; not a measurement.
{"series": "Pt through openings in monolayer 1T-PtS₂", "what_changes": "the opening", "about": "These values are gathered from the members' own records, and the series may have further members that aren't given here. A pair of members is compared in the methods that have both. The methods disagree on it if two put it in opposite orders, each by more than any stated margin, and it's otherwise too close to tell if one is within that margin. Signs are counted likewise. A percentage is null where the mean size is within the margin. Agreement between methods doesn't show that they're right.", "quantities": [{"quantity": "the barrier for one neutral atom to pass through, from where it lands on the upper face (0 where it falls into the opening; a low one can hide a deep trap, as it leaves out the energy to get away), in eV", "methods_and_checks": ["Plane-wave PAW DFT in our DFT code, on a neutral, free-standing sheet. r²SCAN+rVV10 (in TaS₂ and NbS₂, rev-vdW-DF2) relaxed the minima and paths, which the learned potential PET-MAD-S 1.6 proposed, and the other functionals are single points at its structures. The barriers are unchecked, as we found no measured one for a metal's passage through a known opening. Against related measurements, mostly on supported sheets or bulk crystals, r²SCAN+rVV10 missed two of our marks. Taking a top under the free atom's energy plus 0.3 eV as passable, it gave 4 of 5 reported outcomes (3 of them inferred with DFT's help), but not the only one that was blocked, Au at bilayer silica. For K on graphene it gave a binding 46% (0.46 eV) stronger, and a height just over 7% lower, than those on graphite, against marks of 25% and 7%. It met our marks on 6 bond lengths in graphene's holes (1.2% off on average; 4 are EXAFS fits of N-doped carbon powders) and on adatoms' sites and magnetism (5 of 6 right, but not Co's site). The search can miss a lower path or minimum. A second one, with other random starts and twice the effort, moved 5 of 58 random cases' barriers by over 0.1 eV: one down by 0.4 eV (53%), and four up by 8 to 14%. Another learned potential led DFT to a barrier over 0.1 eV lower in 2 of 27 (by 4 to 5%), and to such a deeper minimum in 1 of 28 (by 7% of its binding). Cells about twice as large moved 10 barriers by 0.05 eV on average (1.5% of their mean, but 45% of the smallest), and their binding energies by up to 7%, though the cases that depend most on the k-mesh weren't among them. In 4 cases VASP, on the same structures, differed by up to 0.02 eV in the barrier (at most 8%) and up to 0.13 eV in the binding energy (29% of that one)."], "members": [{"member": "no defect", "r²SCAN+rVV10": 3.14, "HSE06+rVV10": 3.19, "rev-vdW-DF2": 3.0, "RPBE": 3.18}, {"member": "one S vacancy in the upper face", "r²SCAN+rVV10": 3.85, "HSE06+rVV10": 3.98, "rev-vdW-DF2": 3.64, "RPBE": 3.72}, {"member": "two S vacancies, one in each face and as close as they can be", "r²SCAN+rVV10": 2.31, "HSE06+rVV10": 2.58, "rev-vdW-DF2": 2.19, "RPBE": 2.19}], "agreement": {"margin": 0.1, "all methods": {"on_each_member's_sign": {"agree": 3, "disagree": 0}, "on_each_pair's_order": {"agree": 3, "disagree": 0}}, "HSE06+rVV10 against r²SCAN+rVV10": {"on_each_member's_sign": {"agree": 3, "disagree": 0}, "on_each_pair's_order": {"agree": 3, "disagree": 0}, "mean_difference": 0.15, "mean_absolute_difference_as_percent_of_the_mean_size": 4.8, "mean_absolute_difference_in_changes_between_members_as_percent_of_their_mean_size": 14.3}, "rev-vdW-DF2 against r²SCAN+rVV10": {"on_each_member's_sign": {"agree": 3, "disagree": 0}, "on_each_pair's_order": {"agree": 3, "disagree": 0}, "mean_difference": -0.157, "mean_absolute_difference_as_percent_of_the_mean_size": 5.1, "mean_absolute_difference_in_changes_between_members_as_percent_of_their_mean_size": 5.8}, "RPBE against r²SCAN+rVV10": {"on_each_member's_sign": {"agree": 3, "disagree": 0}, "on_each_pair's_order": {"agree": 3, "disagree": 0}, "mean_difference": -0.07, "mean_absolute_difference_as_percent_of_the_mean_size": 3.1, "mean_absolute_difference_in_changes_between_members_as_percent_of_their_mean_size": 11.0}}}, {"quantity": "the atom's binding energy in the deepest minimum that was found at the opening with the sheet's atoms in their places, from the free atom (positive where it binds), in eV", "methods_and_checks": ["Plane-wave PAW DFT in our DFT code, on a neutral, free-standing sheet. r²SCAN+rVV10 (in TaS₂ and NbS₂, rev-vdW-DF2) relaxed the minima and paths, which the learned potential PET-MAD-S 1.6 proposed, and the other functionals are single points at its structures. The barriers are unchecked, as we found no measured one for a metal's passage through a known opening. Against related measurements, mostly on supported sheets or bulk crystals, r²SCAN+rVV10 missed two of our marks. Taking a top under the free atom's energy plus 0.3 eV as passable, it gave 4 of 5 reported outcomes (3 of them inferred with DFT's help), but not the only one that was blocked, Au at bilayer silica. For K on graphene it gave a binding 46% (0.46 eV) stronger, and a height just over 7% lower, than those on graphite, against marks of 25% and 7%. It met our marks on 6 bond lengths in graphene's holes (1.2% off on average; 4 are EXAFS fits of N-doped carbon powders) and on adatoms' sites and magnetism (5 of 6 right, but not Co's site). The search can miss a lower path or minimum. A second one, with other random starts and twice the effort, moved 5 of 58 random cases' barriers by over 0.1 eV: one down by 0.4 eV (53%), and four up by 8 to 14%. Another learned potential led DFT to a barrier over 0.1 eV lower in 2 of 27 (by 4 to 5%), and to such a deeper minimum in 1 of 28 (by 7% of its binding). Cells about twice as large moved 10 barriers by 0.05 eV on average (1.5% of their mean, but 45% of the smallest), and their binding energies by up to 7%, though the cases that depend most on the k-mesh weren't among them. In 4 cases VASP, on the same structures, differed by up to 0.02 eV in the barrier (at most 8%) and up to 0.13 eV in the binding energy (29% of that one)."], "members": [{"member": "no defect", "r²SCAN+rVV10": 3.53, "HSE06+rVV10": 3.11, "rev-vdW-DF2": 3.48, "RPBE": 2.52}, {"member": "one S vacancy in the upper face", "r²SCAN+rVV10": 5.95, "HSE06+rVV10": 5.73, "rev-vdW-DF2": 5.62, "RPBE": 4.48}, {"member": "two S vacancies, one in each face and as close as they can be", "r²SCAN+rVV10": 5.92, "HSE06+rVV10": 5.72, "rev-vdW-DF2": 5.55, "RPBE": 4.44}], "agreement": {"margin": 0.1, "all methods": {"on_each_member's_sign": {"agree": 3, "disagree": 0}, "on_each_pair's_order": {"agree": 2, "disagree": 0, "too_close_to_tell": 1}}, "HSE06+rVV10 against r²SCAN+rVV10": {"on_each_member's_sign": {"agree": 3, "disagree": 0}, "on_each_pair's_order": {"agree": 2, "disagree": 0, "too_close_to_tell": 1}, "mean_difference": -0.28, "mean_absolute_difference_as_percent_of_the_mean_size": 5.5, "mean_absolute_difference_in_changes_between_members_as_percent_of_their_mean_size": 9.1}, "rev-vdW-DF2 against r²SCAN+rVV10": {"on_each_member's_sign": {"agree": 3, "disagree": 0}, "on_each_pair's_order": {"agree": 2, "disagree": 0, "too_close_to_tell": 1}, "mean_difference": -0.25, "mean_absolute_difference_as_percent_of_the_mean_size": 4.9, "mean_absolute_difference_in_changes_between_members_as_percent_of_their_mean_size": 13.2}, "RPBE against r²SCAN+rVV10": {"on_each_member's_sign": {"agree": 3, "disagree": 0}, "on_each_pair's_order": {"agree": 2, "disagree": 0, "too_close_to_tell": 1}, "mean_difference": -1.32, "mean_absolute_difference_as_percent_of_the_mean_size": 25.7, "mean_absolute_difference_in_changes_between_members_as_percent_of_their_mean_size": 19.4}}}]}